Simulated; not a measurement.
{"formula": "ZnTi(SO4)3", "space_group": "R3c", "property": "surface energy and band edges", "of": {"face": "(0 1 -1 2)", "terminations": ["half a plane of O, with O at 1.05 Å beneath it as cut", "half a plane of O, with S at 1.38 Å beneath it as cut"]}, "method": {"name": "r²SCAN on a slab", "program": "dft"}, "notes": ["The cut leaves half of one plane on each side, and a face that ends in a whole plane can have very different values.", "The cut breaks 2.6 Ti–O (1.93 Å) and 2.6 Zn–O (2.06 Å) bonds per nm², for the two new faces together.", "The slab's two sides differ, so its energy and stress are their means, and any pair of numbers is in the order of the terminations.", "The slab is bare and stoichiometric. A learned potential (PET-OMat) chose its cut.", "The remaining notes are on the crystal's structure and ground state.", "The gap in r²SCAN is typically 20 to 30% too narrow, by our tests."], "caution": "Some of these results are doubtful; see the notes after them.", "structure": {"cell": {"a": 8.233, "c": 23.544}, "sites": [["Zn", "6a", 0, 0, 0.0058], ["Ti", "6a", 0, 0, 0.2018], ["S", "18b", -0.0035, 0.2861, 0.1033], ["O", "18b", 0.0785, 0.2272, 0.0591], ["O", "18b", 0.0653, 0.2146, 0.7492], ["O", "18b", 0.1208, 0.4772, 0.1209], ["O", "18b", 0.1785, 0.4498, 0.8199]], "relaxed_in": "r²SCAN", "starting_structure": "a calculated one from the Materials Project", "slab": {"atoms": 102, "thickness_A": 18.3, "surface_cell": {"a": 8.23, "b": 9.18, "gamma": 90.0}}}, "values": {"mean_surface_energy_J_per_m2": null, "ionisation_energy_eV": null, "electron_affinity_eV": null}, "ground_state": {"method": "r²SCAN", "program": "dft", "energy_above_hull_meV_per_atom": 0, "magnetic_order": "none"}, "notes_on_the_results": {"notes": ["As cut, the slab has an electric field inside, from a polar cut or from charge that passes between its sides, and it wasn't relaxed. Another termination of this face needn't have one. Such a field tilts a slab's levels, and makes its energy depend on its thickness. So its figures are unreliable, and none is given as a value.", "The remaining notes are on the crystal's structure and ground state.", "The crystal's relaxation moved far from the starting structure."], "on_the_method": {"known_error": "None applies, since it gives no value."}}, "run_times": {"this_property": ["The learned potential PET-OMat, first guess at the structure, which DFT may not use (34 atoms): 16 s on 4 vCPUs (Intel Xeon).", "The learned potential PET-OMat, screening and relaxations of candidate slabs, 6 runs: from 2.6 min (at most 128 atoms, 1 face) to 15 min (at most 200 atoms, 5 faces) on 16 vCPUs, summing to 50 min.", "r²SCAN relaxation in a fixed cell, 2 runs (4 k-points, cell with vacuum, 9 steps): 2.8 min (102 atoms) and 5.2 min (170 atoms) on 16 vCPUs (Intel Xeon).", "r²SCAN single point, 15 runs: from 11 s (102 atoms, 2 k-points, cell with vacuum) to 16 min (170 atoms, 28 k-points, cell with vacuum) on 16 vCPUs, summing to 55 min.", "r²SCAN single point, 5 runs (34 atoms): from 39 s (36 k-points) to 62 s (42 k-points) on 4 vCPUs (Intel Xeon), summing to 4.0 min.", "r²SCAN single point with band energies (170 atoms, 6 k-points, bands at 14 k-points, cell with vacuum): 2.1 min on 16 vCPUs (AMD EPYC).", "r²SCAN single point with band energies, 2 runs (34 atoms, bands at 1 k-point): 16 s (16 k-points) and 21 s (25 k-points) on 4 vCPUs (Intel Xeon).", "HSE06 single point with band energies (34 atoms, 25 k-points, bands at 3 k-points): 1.9 min on 16 vCPUs (Intel Xeon).", "HSE06 single point (102 atoms, 2 k-points, cell with vacuum): 55 s on 16 vCPUs (AMD EPYC).", "Together these used 32 vCPU-hours.", "These runs were for 5 cuts of its faces together."]}}